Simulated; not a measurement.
{"formula": "TaV3Mn4", "space_group": "Pmmm", "property": "plasma frequency and Fermi velocity", "method": {"name": "r²SCAN", "program": "The DFT code and BoltzTraP2 26.3.1", "known_error": "In our tests on 28 metals, its plasma frequencies missed the measured ones by 13% in the median and were mostly too high, most of all in the magnets Fe and FeSn, at 1.7 and 2.6 times the measured."}, "notes": ["BoltzTraP2 interpolated the bands from 810 irreducible k-points. The sums over the Fermi surface are at 300 K, without spin–orbit coupling. The plasma frequency is Drude's, unscreened. All electrons are taken to have one mean free path λ, which isn't calculated. Correlations that make electrons heavier are left out.", "These are the figures of the magnetic order that is given, and can change much with that order.", "The remaining notes are on the crystal's structure and ground state.", "r²SCAN can give a metal moments that are too large, or that the real one lacks, and can choose the wrong order.", "r²SCAN's large moments on V made several metals' volumes over 5% too large in our tests."], "structure": {"cell": {"a": 3, "b": 4.239, "c": 8.547}, "sites": [["Ta", "1a", 0, 0, 0], ["V", "1c", 0, 0, 0.5], ["V", "2r", 0, 0.5, 0.2515], ["Mn", "1f", 0.5, 0.5, 0], ["Mn", "1h", 0.5, 0.5, 0.5], ["Mn", "2s", 0.5, 0, 0.2583]], "relaxed_in": "r²SCAN", "starting_structure": "a calculated one from the Alexandria database"}, "values": {"plasma_frequency_eV": 4.55, "rms_fermi_velocity_1e5_m_per_s": 4.33, "resistivity_times_mean_free_path_1e-16_ohm_m2": 11.2, "lowest_plasma_frequency_eV": 4.23, "highest_plasma_frequency_eV": 4.81, "resistivity_times_mean_free_path_along_best_axis_1e-16_ohm_m2": 10.5, "resistivity_times_mean_free_path_along_worst_axis_1e-16_ohm_m2": 13.0, "spin_polarisation_of_current_percent": 16}, "ground_state": {"method": "r²SCAN", "program": "dft", "energy_above_hull_meV_per_atom": 57, "magnetic_order": "ferrimagnetic"}, "notes_on_the_results": {"notes": ["The plasma frequency is 4.81 eV along b, 4.59 along a and 4.23 along c, with a root mean square of 4.55.", "The resistivity times λ is 10.5 × 10⁻¹⁶ Ω m² along b, 10.5 along a and 13.0 along c, with a harmonic mean of 11.2.", "The mean plasma frequency is 3.47 eV for the majority spin and 2.95 eV for the minority spin, which add in squares. In these sums the two spins have 0.36 and 0.22 states per eV and atom, with root-mean-square velocities of 4.18 and 4.58 × 10⁵ m/s. With one relaxation time, the current's spin polarisation is 16%, in favour of the majority spin."]}, "run_times": {"this_property": ["r²SCAN single point with band energies, 6 runs (8 atoms, 800 k-points, spin-polarised): from 14 s (bands at 405 k-points) to 24 s (bands at 320 k-points) on 16 vCPUs (AMD EPYC), summing to 1.9 min.", "BoltzTraP2, band interpolation and Boltzmann transport, 3 runs (8 atoms): from 7 s (17 bands, 130 irreducible k-points) to 11 s (18 bands, 810 irreducible k-points) on 4 vCPUs (Intel Xeon), summing to 26 s.", "Together these used 32 vCPU-minutes."]}}